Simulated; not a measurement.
{"material": "amorphous Ga₂Hf₂O₇ on GaAs", "family": "amorphous insulators on silicon, germanium and other cubic channels", "design": {"channel": "GaAs", "host": "Ga", "guest": "Hf", "share": 0.5, "nitrogen": 0}, "what": "one periodic stack of amorphous Ga₂Hf₂O₇ and GaAs(001), with two interfaces", "formula": "Ga74Hf26As40O103", "method": "A stack is periodic, with two abrupt interfaces on GaAs(001), and has no native oxide, interlayer, hydrogen or fixed charge. Both of the channel's faces end in Ga. The insulator has just enough extra anions to take the electrons of the faces' cut bonds. The insulator was melted and quenched between the faces by the learned potential PET-MAD, with every mass set to 25 u, under restraints that keep the channel whole, its back bonds free of anions, the anions apart and the film unpolarised. Then r²SCAN relaxed it for up to about eight steps at one k-point, with the channel's inner planes held, and lined up the two sides by the potentials at their atoms. The insulator's edges are medians over 6 cells of the glass alone, which PET-MAD quenched and r²SCAN relaxed. They are from PBE0 with 1/ε∞ of exact exchange, in one snapshot of PET-MAD's zero-point and 300 K vibrations. The channel's edges are HSE06's at r²SCAN's lattice, with the valence edge raised as spin–orbit coupling raises r²SCAN's. The code is our DFT code, but for the channel's lattice and spin–orbit shift and the glass's ε∞, which are VASP's.", "check_against_measurements": {"summary": "This method failed its check, against internal photoemission from one group on 12 channels and photoemission from seven groups on silicon. Between channels, a change in the insulator's conduction edge over the channel's valence edge was 0.68 eV off (root mean square), where 0.5 was allowed and predicting no change gives 0.70. A change of insulator was 0.69 eV off for electrons, against 0.64, and 0.87 for holes, against 0.92. Without silica, both were about twice as far off as predicting no change. Against internal photoemission, the conduction edges of insulators other than silica lay 0.5 eV too low on silicon, on average, and 0.5 eV too high on germanium. Barriers for holes were 0.7 eV too high on average, and Al₂O₃'s and HfO₂'s on silicon 0.9 to 2.3 eV too high. Nine of the alloy channels weren't compared, SiGe among them. The channel's gap, which the barrier for electrons subtracts, is unchecked, as are the density, the permittivity and the bonds.", "properties": {}}, "caveats": ["The potential feels no long-range field, and it sets where the ions near the interface end up, and so the interface's dipole. Melting eight pairs again in r²SCAN moved their mean barriers by up to 0.7 eV, and the standard errors leave that out.", "A stack has a gap if r²SCAN gives it over 0.3 eV at its one k-point. The others are averaged in, and the mean is unsound if they are the majority.", "By our own rule, a cell is partly crystallised if its cations' strongest Bragg peak is over half a perfect crystal's. Glassy ones have 0.15 to 0.4 of it, and some lie between.", "The hybrid's gaps of these glasses can miss those of real films by about 2 eV either way. Silica's is 9.9 eV against a measured 8.9 (Afanas'ev and Stesmans, 2000)."], "this_stack": {"electron_barrier_ev": 1.364, "hole_barrier_ev": 3.001, "r2scan_gap_at_one_k_point_ev": 1.568}, "mean_of_all_stacks": {"electron_barrier_ev": 1.384, "hole_barrier_ev": 2.981, "percent_with_a_gap": 100.0}, "partly_crystallised": false, "strongest_bragg_peak_of_the_cations": 0.192, "mean_atom_of_the_channel_faces": {"bonds_to_insulator_anions": 2.125, "bonds_to_insulator_cations": 0.062, "bonds_along_the_face": 0.0, "share_with_under_four_bonds": 0.062}, "largest_force_left_ev_angstrom": 0.236, "quench_ps": 13.8, "structure_from_learned_potential": {"lattice_angstrom": [[11.336, 0.0, 0.0], [0.0, 11.336, 0.0], [0.0, 0.0, 32.423]], "sites_fractional": [["Ga", 0.9994, 0.9628, 0.4379], ["Ga", 0.2628, 0.2956, 0.4399], ["Ga", 0.0038, 0.4753, 0.4398], ["Ga", 0.2826, 0.7709, 0.4381], ["Ga", 0.4988, 0.9865, 0.4364], ["Ga", 0.782, 0.2673, 0.4395], ["Ga", 0.4848, 0.5217, 0.4417], ["Ga", 0.7441, 0.7429, 0.4363], ["As", 0.1279, 0.3768, 0.39], ["As", 0.3755, 0.1341, 0.4001], ["As", 0.1382, 0.8707, 0.393], ["As", 0.3734, 0.6287, 0.3902], ["As", 0.623, 0.378, 0.402], ["As", 0.8867, 0.1203, 0.3973], ["As", 0.6324, 0.879, 0.391], ["As", 0.8806, 0.6171, 0.3982], ["Ga", 0.9995, 0.2476, 0.35], ["Ga", 0.2553, 0.008, 0.351], ["Ga", 0.0014, 0.7449, 0.3516], ["Ga", 0.2498, 0.5039, 0.3482], ["Ga", 0.5048, 0.2509, 0.3534], ["Ga", 0.756, 0.0062, 0.3503], ["Ga", 0.5033, 0.7541, 0.3493], ["Ga", 0.7485, 0.4989, 0.3532], ["As", 0.125, 0.125, 0.3059], ["As", 0.375, 0.375, 0.3059], ["As", 0.125, 0.625, 0.3059], ["As", 0.375, 0.875, 0.3059], ["As", 0.625, 0.125, 0.3059], ["As", 0.875, 0.375, 0.3059], ["As", 0.625, 0.625, 0.3059], ["As", 0.875, 0.875, 0.3059], ["Ga", 0.0, 0.0, 0.2622], ["Ga", 0.25, 0.25, 0.2622], ["Ga", 0.0, 0.5, 0.2622], ["Ga", 0.25, 0.75, 0.2622], ["Ga", 0.5, 0.0, 0.2622], ["Ga", 0.75, 0.25, 0.2622], ["Ga", 0.5, 0.5, 0.2622], ["Ga", 0.75, 0.75, 0.2622], ["As", 0.125, 0.375, 0.2185], ["As", 0.375, 0.125, 0.2185], ["As", 0.125, 0.875, 0.2185], ["As", 0.375, 0.625, 0.2185], ["As", 0.625, 0.375, 0.2185], ["As", 0.875, 0.125, 0.2185], ["As", 0.625, 0.875, 0.2185], ["As", 0.875, 0.625, 0.2185], ["Ga", 0.0, 0.25, 0.1748], ["Ga", 0.25, 0.0, 0.1748], ["Ga", 0.0, 0.75, 0.1748], ["Ga", 0.25, 0.5, 0.1748], ["Ga", 0.5, 0.25, 0.1748], ["Ga", 0.75, 0.0, 0.1748], ["Ga", 0.5, 0.75, 0.1748], ["Ga", 0.75, 0.5, 0.1748], ["As", 0.125, 0.125, 0.1311], ["As", 0.375, 0.375, 0.1311], ["As", 0.125, 0.625, 0.1311], ["As", 0.375, 0.875, 0.1311], ["As", 0.625, 0.125, 0.1311], ["As", 0.875, 0.375, 0.1311], ["As", 0.625, 0.625, 0.1311], ["As", 0.875, 0.875, 0.1311], ["Ga", 0.0031, 0.9958, 0.0869], ["Ga", 0.2492, 0.252, 0.0863], ["Ga", 0.0031, 0.495, 0.0911], ["Ga", 0.2548, 0.7522, 0.0857], ["Ga", 0.4952, 0.0084, 0.086], ["Ga", 0.7469, 0.2478, 0.0843], ["Ga", 0.4989, 0.5009, 0.0856], ["Ga", 0.7492, 0.7512, 0.0903], ["As", 0.1086, 0.3687, 0.0454], ["As", 0.3799, 0.143, 0.0393], ["As", 0.1348, 0.884, 0.0418], ["As", 0.3607, 0.6147, 0.0397], ["As", 0.6315, 0.3831, 0.0378], ["As", 0.8701, 0.1073, 0.04], ["As", 0.6278, 0.8778, 0.0457], ["As", 0.8831, 0.6248, 0.0526], ["Ga", 0.9882, 0.2391, 0.9992], ["Ga", 0.2325, 0.04, 0.9971], ["Ga", 0.017, 0.7327, 0.0084], ["Ga", 0.2074, 0.4837, 0.9924], ["Ga", 0.4717, 0.3034, 0.9943], ["Ga", 0.793, 0.9371, 0.9996], ["Ga", 0.5322, 0.7133, 0.0142], ["Ga", 0.7604, 0.529, 0.0021], ["O", 0.5349, 0.4254, 0.7825], ["O", 0.65, 0.9786, 0.6482], ["O", 0.8934, 0.5727, 0.5955], ["O", 0.2929, 0.7661, 0.5768], ["Ga", 0.4815, 0.7604, 0.7792], ["Hf", 0.5791, 0.2328, 0.8849], ["O", 0.5392, 0.3005, 0.7056], ["O", 0.5867, 0.1082, 0.5621], ["O", 0.723, 0.9084, 0.9483], ["O", 0.9028, 0.0269, 0.6331], ["O", 0.693, 0.2057, 0.6505], ["O", 0.2248, 0.5077, 0.8307], ["Ga", 0.1387, 0.251, 0.9293], ["O", 0.4001, 0.6488, 0.8144], ["O", 0.1271, 0.1613, 0.9778], ["O", 0.2642, 0.4928, 0.5515], ["O", 0.1407, 0.1461, 0.7287], ["O", 0.8929, 0.1686, 0.8378], ["Hf", 0.7197, 0.3162, 0.6985], ["O", 0.713, 0.7681, 0.4952], ["O", 0.5097, 0.0917, 0.7537], ["Ga", 0.5339, 0.5074, 0.7298], ["O", 0.4364, 0.5979, 0.496], ["O", 0.8766, 0.806, 0.8102], ["Hf", 0.0121, 0.5346, 0.9242], ["O", 0.2044, 0.6593, 0.7456], ["Ga", 0.3099, 0.1211, 0.6185], ["O", 0.2291, 0.7201, 0.4902], ["O", 0.4349, 0.6581, 0.7366], ["O", 0.7878, 0.9168, 0.7056], ["Ga", 0.0453, 0.6861, 0.7539], ["Hf", 0.1625, 0.1042, 0.5176], ["O", 0.6317, 0.8051, 0.7929], ["O", 0.019, 0.6086, 0.8045], ["Hf", 0.0549, 0.0876, 0.8388], ["O", 0.4248, 0.2477, 0.6205], ["Hf", 0.8883, 0.3131, 0.526], ["Hf", 0.3192, 0.2177, 0.8423], ["O", 0.6178, 0.5762, 0.585], ["O", 0.4243, 0.9027, 0.8007], ["O", 0.6745, 0.9354, 0.8556], ["O", 0.1153, 0.9697, 0.5672], ["Hf", 0.9791, 0.5884, 0.5356], ["O", 0.4428, 0.335, 0.8635], ["Ga", 0.1245, 0.1975, 0.6747], ["O", 0.841, 0.4436, 0.6724], ["Hf", 0.5848, 0.9946, 0.8026], ["Ga", 0.6668, 0.9989, 0.9067], ["O", 0.9714, 0.4206, 0.8755], ["O", 0.1461, 0.2573, 0.8283], ["O", 0.713, 0.3343, 0.8588], ["Ga", 0.2333, 0.2857, 0.7425], ["Ga", 0.8442, 0.8617, 0.5071], ["O", 0.8691, 0.8737, 0.4509], ["Hf", 0.407, 0.3787, 0.6644], ["O", 0.093, 0.6123, 0.9783], ["O", 0.5674, 0.0278, 0.4869], ["O", 0.6538, 0.6502, 0.9837], ["O", 0.9873, 0.1736, 0.5447], ["Hf", 0.8731, 0.2616, 0.8931], ["Ga", 0.3798, 0.3953, 0.9173], ["O", 0.3358, 0.4322, 0.4602], ["O", 0.024, 0.4065, 0.5556], ["O", 0.8258, 0.4997, 0.5211], ["Ga", 0.752, 0.5084, 0.5724], ["Ga", 0.2711, 0.5469, 0.4978], ["O", 0.0813, 0.5353, 0.4864], ["O", 0.7241, 0.5857, 0.8235], ["O", 0.3567, 0.5507, 0.9079], ["O", 0.0324, 0.1732, 0.8964], ["O", 0.9081, 0.6824, 0.7255], ["O", 0.0857, 0.9691, 0.4871], ["Hf", 0.3042, 0.5378, 0.7744], ["O", 0.2503, 0.298, 0.6842], ["O", 0.5607, 0.4925, 0.6719], ["O", 0.5084, 0.8504, 0.5451], ["O", 0.5228, 0.1392, 0.8342], ["O", 0.8105, 0.9895, 0.5364], ["O", 0.8924, 0.3653, 0.7906], ["Ga", 0.1538, 0.9847, 0.7483], ["O", 0.5049, 0.7682, 0.6383], ["Hf", 0.1466, 0.815, 0.5376], ["Hf", 0.9513, 0.4186, 0.6215], ["O", 0.7525, 0.2219, 0.4964], ["O", 0.5303, 0.8663, 0.7215], ["Hf", 0.8473, 0.183, 0.7767], ["Ga", 0.8005, 0.5892, 0.7011], ["O", 0.3033, 0.9553, 0.9585], ["Ga", 0.1794, 0.3704, 0.5722], ["Ga", 0.4343, 0.9953, 0.7152], ["Ga", 0.7909, 0.0555, 0.671], ["O", 0.424, 0.8463, 0.4585], ["O", 0.2779, 0.267, 0.9037], ["O", 0.8126, 0.3512, 0.5836], ["O", 0.8375, 0.1806, 0.7112], ["Ga", 0.4279, 0.8365, 0.5953], ["O", 0.6984, 0.6884, 0.6724], ["O", 0.69, 0.2681, 0.7643], ["O", 0.3192, 0.0357, 0.5156], ["O", 0.7496, 0.0307, 0.78], ["O", 0.1258, 0.4127, 0.9446], ["O", 0.646, 0.7246, 0.8966], ["O", 0.5167, 0.0595, 0.9137], ["Ga", 0.4662, 0.0125, 0.5351], ["O", 0.1893, 0.7773, 0.8272], ["O", 0.0343, 0.9314, 0.8629], ["O", 0.1544, 0.4158, 0.7621], ["O", 0.1966, 0.0228, 0.801], ["O", 0.3706, 0.4487, 0.7244], ["O", 0.242, 0.7065, 0.6604], ["O", 0.2076, 0.2092, 0.5763], ["O", 0.4238, 0.0757, 0.6674], ["Ga", 0.3012, 0.7477, 0.7087], ["Ga", 0.512, 0.2577, 0.7615], ["O", 0.0106, 0.2501, 0.6385], ["Ga", 0.5777, 0.621, 0.6366], ["O", 0.9115, 0.3531, 0.4633], ["O", 0.2954, 0.0535, 0.8675], ["O", 0.1759, 0.2414, 0.4828], ["Ga", 0.6433, 0.843, 0.6814], ["O", 0.9128, 0.2984, 0.953], ["O", 0.1038, 0.6683, 0.5705], ["O", 0.0486, 0.8562, 0.7467], ["Hf", 0.7145, 0.4287, 0.8028], ["Hf", 0.0587, 0.4323, 0.8163], ["O", 0.7347, 0.1509, 0.908], ["O", 0.1081, 0.6468, 0.8899], ["O", 0.3516, 0.2567, 0.78], ["O", 0.3521, 0.8289, 0.8816], ["O", 0.5195, 0.3082, 0.9389], ["O", 0.8907, 0.81, 0.982], ["O", 0.6021, 0.6461, 0.4456], ["O", 0.1277, 0.4634, 0.6218], ["O", 0.8782, 0.721, 0.8879], ["Hf", 0.2401, 0.6124, 0.6102], ["Hf", 0.7687, 0.7267, 0.9377], ["O", 0.9693, 0.7658, 0.5228], ["O", 0.1688, 0.0729, 0.6418], ["O", 0.7071, 0.4928, 0.7363], ["Ga", 0.695, 0.0838, 0.5188], ["Ga", 0.2863, 0.9111, 0.8324], ["Hf", 0.0215, 0.762, 0.8487], ["Hf", 0.5323, 0.7429, 0.4945], ["Hf", 0.5579, 0.1154, 0.6246], ["Ga", 0.3764, 0.9719, 0.9105], ["O", 0.3728, 0.5102, 0.6277], ["O", 0.4082, 0.0042, 0.5944], ["O", 0.848, 0.5606, 0.9524], ["O", 0.3462, 0.4004, 0.9774], ["Hf", 0.2932, 0.6565, 0.8666], ["O", 0.9741, 0.0505, 0.7767], ["Hf", 0.0237, 0.0921, 0.6001], ["Hf", 0.7261, 0.7504, 0.8428], ["Hf", 0.8751, 0.9043, 0.7589], ["O", 0.2892, 0.9098, 0.7236]]}, "structure_after_r2scan": {"lattice_angstrom": [[11.336, 0.0, 0.0], [0.0, 11.336, 0.0], [0.0, 0.0, 32.423]], "sites_fractional": [["Ga", 0.9969, 0.9612, 0.4376], ["Ga", 0.2603, 0.2921, 0.4391], ["Ga", 0.0055, 0.4746, 0.4391], ["Ga", 0.2782, 0.7706, 0.437], ["Ga", 0.4971, 0.9859, 0.4342], ["Ga", 0.7817, 0.2681, 0.4387], ["Ga", 0.4817, 0.519, 0.441], ["Ga", 0.741, 0.7399, 0.4351], ["As", 0.1276, 0.3761, 0.3891], ["As", 0.3737, 0.1335, 0.3993], ["As", 0.1361, 0.8715, 0.3921], ["As", 0.3698, 0.6274, 0.3899], ["As", 0.6228, 0.3769, 0.4015], ["As", 0.8859, 0.12, 0.3972], ["As", 0.6317, 0.8775, 0.39], ["As", 0.8813, 0.6159, 0.3981], ["Ga", 0.9988, 0.2469, 0.3499], ["Ga", 0.2547, 0.0075, 0.3507], ["Ga", 0.0004, 0.7445, 0.3514], ["Ga", 0.249, 0.5027, 0.3476], ["Ga", 0.5042, 0.2504, 0.3531], ["Ga", 0.7561, 0.0059, 0.35], ["Ga", 0.5014, 0.7521, 0.3493], ["Ga", 0.7485, 0.4983, 0.3531], ["As", 0.125, 0.125, 0.3059], ["As", 0.375, 0.375, 0.3059], ["As", 0.125, 0.625, 0.3059], ["As", 0.375, 0.875, 0.3059], ["As", 0.625, 0.125, 0.3059], ["As", 0.875, 0.375, 0.3059], ["As", 0.625, 0.625, 0.3059], ["As", 0.875, 0.875, 0.3059], ["Ga", 0.0, 0.0, 0.2622], ["Ga", 0.25, 0.25, 0.2622], ["Ga", 0.0, 0.5, 0.2622], ["Ga", 0.25, 0.75, 0.2622], ["Ga", 0.5, 0.0, 0.2622], ["Ga", 0.75, 0.25, 0.2622], ["Ga", 0.5, 0.5, 0.2622], ["Ga", 0.75, 0.75, 0.2622], ["As", 0.125, 0.375, 0.2185], ["As", 0.375, 0.125, 0.2185], ["As", 0.125, 0.875, 0.2185], ["As", 0.375, 0.625, 0.2185], ["As", 0.625, 0.375, 0.2185], ["As", 0.875, 0.125, 0.2185], ["As", 0.625, 0.875, 0.2185], ["As", 0.875, 0.625, 0.2185], ["Ga", 0.0, 0.25, 0.1748], ["Ga", 0.25, 0.0, 0.1748], ["Ga", 0.0, 0.75, 0.1748], ["Ga", 0.25, 0.5, 0.1748], ["Ga", 0.5, 0.25, 0.1748], ["Ga", 0.75, 0.0, 0.1748], ["Ga", 0.5, 0.75, 0.1748], ["Ga", 0.75, 0.5, 0.1748], ["As", 0.125, 0.125, 0.1311], ["As", 0.375, 0.375, 0.1311], ["As", 0.125, 0.625, 0.1311], ["As", 0.375, 0.875, 0.1311], ["As", 0.625, 0.125, 0.1311], ["As", 0.875, 0.375, 0.1311], ["As", 0.625, 0.625, 0.1311], ["As", 0.875, 0.875, 0.1311], ["Ga", 0.0019, 0.9961, 0.0862], ["Ga", 0.2482, 0.252, 0.0858], ["Ga", 0.0019, 0.4957, 0.0904], ["Ga", 0.2537, 0.7518, 0.0854], ["Ga", 0.4945, 0.0086, 0.0858], ["Ga", 0.7458, 0.2474, 0.0843], ["Ga", 0.4979, 0.5007, 0.0853], ["Ga", 0.7486, 0.7513, 0.0899], ["As", 0.1047, 0.3664, 0.0442], ["As", 0.3764, 0.1401, 0.0383], ["As", 0.1315, 0.8814, 0.0406], ["As", 0.357, 0.6115, 0.0389], ["As", 0.6274, 0.3805, 0.0369], ["As", 0.8637, 0.1035, 0.0393], ["As", 0.626, 0.8765, 0.0447], ["As", 0.8797, 0.6239, 0.0511], ["Ga", 0.9825, 0.2342, 0.9986], ["Ga", 0.2276, 0.0371, 0.996], ["Ga", 0.0123, 0.7308, 0.0059], ["Ga", 0.202, 0.4792, 0.9904], ["Ga", 0.467, 0.2992, 0.9927], ["Ga", 0.7888, 0.9329, 0.9975], ["Ga", 0.5277, 0.7122, 0.014], ["Ga", 0.7547, 0.5272, 0.0014], ["O", 0.5343, 0.4097, 0.7836], ["O", 0.636, 0.9856, 0.6465], ["O", 0.8909, 0.5702, 0.5942], ["O", 0.2906, 0.7647, 0.5741], ["Ga", 0.4767, 0.7382, 0.7867], ["Hf", 0.5728, 0.2282, 0.8816], ["O", 0.5235, 0.2864, 0.7074], ["O", 0.5815, 0.1121, 0.5591], ["O", 0.713, 0.9036, 0.9465], ["O", 0.8946, 0.02, 0.6321], ["O", 0.6664, 0.2341, 0.6431], ["O", 0.2126, 0.502, 0.8288], ["Ga", 0.1239, 0.2446, 0.9283], ["O", 0.3894, 0.6333, 0.8173], ["O", 0.1183, 0.1544, 0.9763], ["O", 0.2659, 0.4934, 0.5518], ["O", 0.1287, 0.1512, 0.7277], ["O", 0.8802, 0.1588, 0.8336], ["Hf", 0.701, 0.3158, 0.695], ["O", 0.7088, 0.7663, 0.4937], ["O", 0.5057, 0.0725, 0.7498], ["Ga", 0.5272, 0.4968, 0.7325], ["O", 0.4306, 0.5995, 0.494], ["O", 0.8692, 0.7972, 0.8077], ["Hf", 0.0027, 0.5265, 0.9234], ["O", 0.2037, 0.6654, 0.7414], ["Ga", 0.3015, 0.1206, 0.6171], ["O", 0.2233, 0.7218, 0.4889], ["O", 0.4399, 0.6441, 0.7411], ["O", 0.7615, 0.8955, 0.7024], ["Ga", 0.0419, 0.6847, 0.7497], ["Hf", 0.1577, 0.1049, 0.5165], ["O", 0.6275, 0.7971, 0.7889], ["O", 0.0129, 0.6035, 0.7997], ["Hf", 0.0407, 0.0781, 0.8363], ["O", 0.4119, 0.2538, 0.6173], ["Hf", 0.89, 0.3119, 0.5246], ["Hf", 0.3012, 0.2156, 0.8404], ["O", 0.6109, 0.5564, 0.5836], ["O", 0.4192, 0.8885, 0.7995], ["O", 0.6692, 0.9275, 0.853], ["O", 0.1119, 0.9689, 0.5663], ["Hf", 0.9788, 0.5864, 0.5354], ["O", 0.4313, 0.3238, 0.8618], ["Ga", 0.1164, 0.1979, 0.6735], ["O", 0.8353, 0.4439, 0.6711], ["Hf", 0.5802, 0.9856, 0.8001], ["Ga", 0.6606, 0.9928, 0.9041], ["O", 0.9633, 0.4147, 0.873], ["O", 0.1311, 0.252, 0.8248], ["O", 0.7089, 0.3307, 0.8582], ["Ga", 0.2319, 0.2866, 0.7404], ["Ga", 0.8398, 0.8591, 0.5058], ["O", 0.8666, 0.8715, 0.4495], ["Hf", 0.4046, 0.3718, 0.6649], ["O", 0.0868, 0.6087, 0.9756], ["O", 0.5647, 0.033, 0.4839], ["O", 0.6481, 0.6476, 0.983], ["O", 0.9836, 0.1703, 0.5435], ["Hf", 0.8654, 0.2542, 0.8903], ["Ga", 0.3704, 0.3844, 0.9161], ["O", 0.3344, 0.4276, 0.4598], ["O", 0.0259, 0.4051, 0.5548], ["O", 0.8265, 0.4983, 0.5201], ["Ga", 0.7501, 0.5024, 0.5714], ["Ga", 0.2683, 0.5444, 0.4972], ["O", 0.0845, 0.5323, 0.4861], ["O", 0.7144, 0.5794, 0.8214], ["O", 0.3421, 0.5397, 0.9071], ["O", 0.0241, 0.1636, 0.8928], ["O", 0.8929, 0.6829, 0.7255], ["O", 0.0834, 0.9648, 0.4867], ["Hf", 0.2892, 0.5395, 0.7722], ["O", 0.2435, 0.2974, 0.682], ["O", 0.5634, 0.4713, 0.6736], ["O", 0.5023, 0.8563, 0.5405], ["O", 0.537, 0.1457, 0.8256], ["O", 0.8053, 0.9882, 0.5344], ["O", 0.8871, 0.3556, 0.7871], ["Ga", 0.1308, 0.9874, 0.7466], ["O", 0.5139, 0.7618, 0.6278], ["Hf", 0.1404, 0.8145, 0.5361], ["Hf", 0.9487, 0.4187, 0.6212], ["O", 0.7527, 0.2223, 0.4951], ["O", 0.4759, 0.8476, 0.7039], ["Hf", 0.839, 0.1705, 0.7717], ["Ga", 0.786, 0.5867, 0.7], ["O", 0.298, 0.9582, 0.9557], ["Ga", 0.1796, 0.3707, 0.5726], ["Ga", 0.4143, 0.9986, 0.7108], ["Ga", 0.7814, 0.0338, 0.6705], ["O", 0.4219, 0.8453, 0.4552], ["O", 0.262, 0.2619, 0.9015], ["O", 0.8165, 0.3477, 0.5821], ["O", 0.8131, 0.1672, 0.7051], ["Ga", 0.4243, 0.8402, 0.5906], ["O", 0.6761, 0.6751, 0.671], ["O", 0.6856, 0.2584, 0.7624], ["O", 0.3161, 0.0426, 0.5113], ["O", 0.7429, 0.0166, 0.7757], ["O", 0.1174, 0.4067, 0.9435], ["O", 0.6378, 0.719, 0.8948], ["O", 0.5093, 0.0543, 0.9058], ["Ga", 0.4611, 0.0186, 0.5318], ["O", 0.1794, 0.7691, 0.8244], ["O", 0.0221, 0.9229, 0.8606], ["O", 0.147, 0.4143, 0.7594], ["O", 0.1813, 0.0137, 0.7996], ["O", 0.3618, 0.4418, 0.7253], ["O", 0.2551, 0.7111, 0.6588], ["O", 0.2025, 0.2079, 0.5745], ["O", 0.4096, 0.085, 0.6641], ["Ga", 0.3168, 0.7645, 0.7063], ["Ga", 0.5104, 0.2396, 0.7649], ["O", 0.0044, 0.249, 0.6362], ["Ga", 0.5548, 0.5982, 0.6339], ["O", 0.9111, 0.3537, 0.4617], ["O", 0.2937, 0.0495, 0.8628], ["O", 0.1643, 0.2381, 0.4797], ["Ga", 0.6147, 0.8307, 0.6717], ["O", 0.9121, 0.2894, 0.9499], ["O", 0.1021, 0.6673, 0.5706], ["O", 0.0349, 0.8507, 0.7412], ["Hf", 0.7118, 0.42, 0.8013], ["Hf", 0.0481, 0.4257, 0.8136], ["O", 0.7279, 0.1439, 0.9054], ["O", 0.0957, 0.6393, 0.8878], ["O", 0.3441, 0.2414, 0.7783], ["O", 0.3382, 0.8232, 0.8796], ["O", 0.5124, 0.3006, 0.9368], ["O", 0.8864, 0.8083, 0.9787], ["O", 0.6, 0.6421, 0.4441], ["O", 0.1302, 0.4649, 0.6216], ["O", 0.8672, 0.7165, 0.8856], ["Hf", 0.2431, 0.6141, 0.6093], ["Hf", 0.7592, 0.7224, 0.9365], ["O", 0.9647, 0.7627, 0.5219], ["O", 0.1596, 0.0733, 0.6403], ["O", 0.7006, 0.4874, 0.7364], ["Ga", 0.6914, 0.0848, 0.5168], ["Ga", 0.2766, 0.9031, 0.8292], ["Hf", 0.0118, 0.7538, 0.8461], ["Hf", 0.5284, 0.7427, 0.492], ["Hf", 0.5489, 0.1244, 0.6211], ["Ga", 0.3676, 0.9678, 0.9071], ["O", 0.3882, 0.5212, 0.6299], ["O", 0.3999, 0.0068, 0.5908], ["O", 0.84, 0.5554, 0.9507], ["O", 0.3385, 0.3915, 0.9756], ["Hf", 0.278, 0.6477, 0.8673], ["O", 0.9643, 0.0373, 0.7705], ["Hf", 0.0156, 0.0877, 0.5991], ["Hf", 0.7213, 0.7425, 0.8416], ["Hf", 0.8594, 0.8825, 0.7541], ["O", 0.269, 0.9219, 0.7219]]}, "definitions": "The barrier for holes is the channel's valence edge less the insulator's, and that for electrons is the insulator's conduction edge less the channel's. By our own rule, the glass's valence edge passes over one filled level for every 20 anions, which in oxides usually puts it 0.2 to 0.7 eV under the highest, and with nitrogen can put it further. Its conduction edge passes over up to as many empty levels that are spread over fewer than ten atoms.", "run_times": ["r²SCAN and HSE06 on the channel's crystal in our DFT code (8 atoms): 46 s on 16 vCPUs (Intel Xeon).", "melt, quench and vibrations of the glass with PET-MAD, 6 runs (110 atoms): 1,076 to 1,685 s each on 4 vCPUs (Intel Xeon).", "r²SCAN relaxation of the glass in our DFT code, 6 runs (110 atoms): 216 to 539 s each on 16 vCPUs (AMD EPYC).", "levels of the glass in our DFT code, once with HSE06 and twice with dielectric-dependent PBE0, 6 runs (110 atoms): 463 to 854 s each on 16 vCPUs (AMD EPYC, Intel Xeon).", "melt and quench of the insulator on the channel with PET-MAD, 10 runs (243 atoms): 553 to 1,423 s each on 16 vCPUs (AMD EPYC, Intel Xeon).", "r²SCAN relaxation of the stack in our DFT code, 10 runs (243 atoms): 373 to 686 s each on 16 vCPUs (AMD EPYC, Intel Xeon)."]}